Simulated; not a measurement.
{"formula": "Y2Rh3PtSi4", "space_group": "P-4m2", "property": "electric field gradients and quadrupole couplings", "method": {"name": "r²SCAN", "program": "our DFT code", "known_error": "In our tests on 74 crystals, 83 quadrupole couplings of various elements lay typically 10% from the measured ones, and within 25% four times in five, though small ones can be far off."}, "notes": ["The gradients are for atoms at rest. Vzz is the tensor's principal value of largest size. A site's number counts its element's sites in the structure's order. The gradients are calculated with harder PAW data than usual, which can change the gradients at elements other than Pt by about a tenth.", "Spin–orbit coupling is left out, which can move the gradients at and beside Pt. In our tests it moved some heavy elements' by next to nothing, and Bi's in Bi₂Se₃ by over half.", "The gradient at Pt is what is left of large parts that cancel. In our repeats of gradients over 0.3 × 10²¹ V/m² that passed our other checks, our DFT code's and VASP's sizes differed by over a quarter at 3 of 36 sites of Pd and 12 of 55 of Pt."], "structure": {"cell": {"a": 4.075, "c": 9.943}, "sites": [["Y", "2g", 0, 0.5, 0.2583], ["Rh", "1a", 0, 0, 0], ["Rh", "2g", 0, 0.5, 0.6266], ["Pt", "1b", 0.5, 0.5, 0], ["Si", "1c", 0.5, 0.5, 0.5], ["Si", "1d", 0, 0, 0.5], ["Si", "2g", 0, 0.5, 0.8625]], "relaxed_in": "r²SCAN", "starting_structure": "a calculated one from the Alexandria database"}, "values": {"sites": {"Y": {"Vzz_1e21_V_per_m2": 3.66, "asymmetry": 0.08}, "Rh1": {"Vzz_1e21_V_per_m2": -2.73, "asymmetry": 0.0}, "Rh2": {"Vzz_1e21_V_per_m2": -0.37, "asymmetry": 0.66}, "Si1": {"Vzz_1e21_V_per_m2": -2.17, "asymmetry": 0.0}, "Si2": {"Vzz_1e21_V_per_m2": -2.21, "asymmetry": 0.0}, "Si3": {"Vzz_1e21_V_per_m2": -2.2, "asymmetry": 0.26}}}, "ground_state": {"method": "r²SCAN", "program": "our DFT code", "energy_above_hull_meV_per_atom": 72, "magnetic_order": "none"}, "notes_on_the_results": {"notes": ["By Löwdin's projections, Pt's d orbitals hold 8.92 electrons, and dxy + dx²−y² − (dxz + dyz)/2 − dz² is −0.08, with z along the axis of Vzz. These counts move charge from anions to cations, so they compare only between sites with like neighbours, and to about 0.03 electron. A positive imbalance makes Vzz more positive, but uneven p orbitals, which aren't counted, often outweigh it.", "At Y, Rh1, Rh2, Si1, Si2 and Si3, a coarser mesh of k-points may change the gradient by up to a quarter, or by 0.04 × 10²¹ V/m² where it is small."]}, "run_times": {"this_property": ["Our DFT code, r²SCAN single point with electric field gradients (10 atoms, 2,352 k-points, 800 eV cutoff): 31 s on 16 vCPUs (AMD EPYC).", "Our DFT code, r²SCAN single point with electric field gradients (10 atoms, 1,152 k-points, 800 eV cutoff): 1.9 min on 4 vCPUs (AMD EPYC).", "Our DFT code, r²SCAN single point (10 atoms, 576 k-points): 34 s on 4 vCPUs (AMD EPYC).", "Together these used 18 vCPU-minutes."]}}